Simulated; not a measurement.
{"formula": "Cs2Y2ZrSe6", "space_group": "C2/m", "property": "band gap under pressure", "method": {"name": "r²SCAN+rVV10, from cells of slightly less and more volume with the shape and atoms relaxed, at 0 K", "program": "dft", "known_error": "In our tests of r²SCAN on nine mostly stiff crystals without moments, the gap's dE/d ln V was on average 1.0 eV from the measured one and its dE/dP 7 meV per GPa, though a soft crystal's error per GPa can be many times that."}, "notes": ["The remaining notes are on the crystal's structure and ground state.", "The gap in r²SCAN+rVV10 is typically 20 to 30% too narrow, by our tests."], "caution": "Some of these results are doubtful; see the notes after them.", "structure": {"cell": {"a": 7.044, "b": 12.16, "c": 8.813, "beta": 106.02}, "sites": [["Cs", "4g", 0, 0.1701, 0], ["Y", "4h", 0, 0.333, 0.5], ["Zr", "2c", 0, 0, 0.5], ["Se", "4i", 0.2556, 0, 0.3177], ["Se", "8j", 0.2233, 0.1582, 0.6836]], "relaxed_in": "r²SCAN+rVV10", "starting_structure": "a calculated one from the Alexandria database"}, "values": {"gap_slope_with_pressure_meV_per_GPa": -59.5, "gap_slope_with_log_volume_eV": 2.01, "least_direct_gap_slope_with_log_volume_eV": 0.53, "hydrostatic_bulk_modulus_GPa": 33.8}, "ground_state": {"method": "r²SCAN+rVV10", "program": "dft", "energy_above_hull_meV_per_atom": 0, "band_gap_eV": 1.75, "magnetic_order": "none"}, "notes_on_the_results": {"notes": ["With 2% less and more volume (steps of 0.02 in ln V), and the shape and atoms relaxed, the pressure changes by +0.71 and −0.64 GPa, which is a bulk modulus of 33.8 GPa. Each 1% of volume changes a by 0.30%, b by 0.27% and c by 0.40%, and the angles too.", "The r²SCAN+rVV10 gap changes by −41 meV when squeezed and by +39 meV when stretched, so dE/d ln V is 2.01 eV and dE/dP is −59.5 meV per GPa.", "The least direct gap changes by −12 meV when squeezed and by +9 meV when stretched, so its dE/d ln V is 0.53 eV and its dE/dP is −15.7 meV per GPa.", "A slope of under 1 eV in the volume is within the method's error, so even its sign is unsure."]}, "run_times": {"this_property": ["r²SCAN+rVV10 relaxation in a fixed cell, 7 runs (11 atoms, 108 k-points): from 6 s (1 step) to 27 s (3 steps) on 16 vCPUs, summing to 1.7 min.", "r²SCAN+rVV10 single point with band energies, 3 runs (11 atoms, 24 k-points): from 5 s (bands at 57 k-points) to 14 s (bands at 35 k-points) on 16 vCPUs, summing to 28 s.", "Together these used 35 vCPU-minutes."]}}